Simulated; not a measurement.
{"formula": "Fe6Ni5Pt", "space_group": "Cmmm", "property": "plasma frequency and Fermi velocity", "method": {"name": "r²SCAN", "program": "The DFT code and BoltzTraP2 26.3.1", "known_error": "In our tests on 28 metals, its plasma frequencies missed the measured ones by 13% in the median and were mostly too high, most of all in the magnets Fe and FeSn, at 1.7 and 2.6 times the measured."}, "notes": ["BoltzTraP2 interpolated the bands from 1687 irreducible k-points. The sums over the Fermi surface are at 300 K, without spin–orbit coupling. The plasma frequency is Drude's, unscreened. All electrons are taken to have one mean free path λ, which isn't calculated. Correlations that make electrons heavier are left out.", "These are the figures of the magnetic order that is given, and can change much with that order.", "The remaining notes are on the crystal's structure and ground state.", "r²SCAN puts the magnetic metals Cr, Fe and Co too low in energy beside many of their compounds, so one that has been made can seem unstable, most of all where that element is among its competing phases.", "r²SCAN can give a metal moments that are too large, or that the real one lacks, and can choose the wrong order."], "values": {"plasma_frequency_eV": 6.25, "rms_fermi_velocity_1e5_m_per_s": 5.34, "resistivity_times_mean_free_path_1e-16_ohm_m2": 8.26, "lowest_plasma_frequency_eV": 6.08, "highest_plasma_frequency_eV": 6.52, "resistivity_times_mean_free_path_along_best_axis_1e-16_ohm_m2": 7.36, "resistivity_times_mean_free_path_along_worst_axis_1e-16_ohm_m2": 9.62, "spin_polarisation_of_current_percent": 45}, "structure": {"cell": {"a": 3.6, "b": 10.798, "c": 7.189}, "sites": [["Fe", "4k", 0, 0, 0.2392], ["Fe", "8n", 0, 0.3304, 0.2445], ["Ni", "2b", 0.5, 0, 0], ["Ni", "4i", 0, 0.1669, 0], ["Ni", "4j", 0, 0.171, 0.5], ["Pt", "2c", 0.5, 0, 0.5]], "relaxed_in": "r²SCAN", "starting_structure": "a calculated one from the Alexandria database"}, "ground_state": {"method": "r²SCAN", "program": "dft", "energy_above_hull_meV_per_atom": 8, "magnetic_order": "ferromagnetic"}, "notes_on_the_results": {"notes": ["The plasma frequency is 6.52 eV along b, 6.15 along a and 6.08 along c, with a root mean square of 6.25.", "The resistivity times λ is 7.36 × 10⁻¹⁶ Ω m² along b, 8.09 along a and 9.62 along c, with a harmonic mean of 8.26.", "The mean plasma frequency is 5.32 eV for the majority spin and 3.29 eV for the minority spin, which add in squares. In these sums the two spins have 0.14 and 0.47 states per eV and atom, with root-mean-square velocities of 9.50 and 3.20 × 10⁵ m/s. With one relaxation time, the current's spin polarisation is 45%, in favour of the majority spin."]}, "run_times": {"this_property": ["r²SCAN single point with band energies, 16 runs (12 atoms, 750 k-points, spin-polarised): from 28 s (bands at 102 k-points) to 47 s (bands at 160 k-points) on 16 vCPUs (AMD EPYC), summing to 10 min.", "BoltzTraP2, band interpolation and Boltzmann transport, 4 runs (12 atoms): from 31 s (18 bands, 102 irreducible k-points) to 52 s (18 bands, 258 irreducible k-points) on 4 vCPUs (AMD EPYC), summing to 3.0 min.", "Together these used 2.9 vCPU-hours."]}}